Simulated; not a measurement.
{"formula": "GaSnSe", "space_group": "R-3m", "property": "band gap", "method": {"name": "HSE06, without phonons or spin–orbit coupling, but for the values that name the coupling", "program": "dft", "known_error": "In our tests HSE06 closed several narrow gaps, of up to 0.3 eV, and an optical one of 0.75 eV. A zero can also be false where the real crystal has a lower symmetry."}, "notes": ["The calculation keeps the crystal's symmetry, so it could miss a gap that needs orbitals or charges to order, or atoms to pair."], "caution": "The crystal's structure or ground state is in some doubt; see the notes after the results.", "structure": {"cell": {"a": 4.086, "c": 35.032}, "sites": [["Ga", "6c", 0, 0, 0.2603], ["Sn", "6c", 0, 0, 0.1856], ["Se", "6c", 0, 0, 0.3787]], "relaxed_in": "r²SCAN+rVV10", "starting_structure": "a guess, made by putting other elements into a structure that a learned potential had relaxed, and scaling its cell"}, "values": {"band_gap_eV": 0.0, "band_gap_with_spin_orbit_eV": 0.0}, "ground_state": {"method": "r²SCAN+rVV10", "program": "dft", "energy_above_hull_meV_per_atom": 189, "band_gap_eV": 0.0, "band_gap_with_spin_orbit_eV": 0.0, "magnetic_order": "none"}, "notes_on_the_results": {"notes": ["The valence and conduction bands overlap, by at least 0.28 eV.", "When HSE06 is made self-consistent with spin–orbit coupling, any gap is still under 0.05 eV.", "The remaining notes are on the crystal's structure and ground state.", "The crystal's relaxation moved far from the starting structure."]}, "run_times": {"this_property": ["HSE06 single point with band energies (6 atoms, 100 k-points, bands at 12 k-points): 2.7 min on 16 vCPUs (AMD EPYC).", "HSE06+SOC single point with band energies (6 atoms, 100 k-points, bands at 3 k-points): 2.4 min on 16 vCPUs (AMD EPYC).", "Together these used 81 vCPU-minutes."]}}